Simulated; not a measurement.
{"formula": "Ba4PtN", "space_group": "C2/m", "property": "electric field gradients and quadrupole couplings", "method": {"name": "r²SCAN+rVV10", "program": "dft", "known_error": "In our tests on 74 crystals, 83 quadrupole couplings of various elements lay typically 10% from the measured ones, and within 25% four times in five, though small ones can be far off."}, "notes": ["The gradients are for atoms at rest. Vzz is the tensor's principal value of largest size. A coupling is the size of eQVzz/h, for the isotope's tabulated quadrupole moment Q (Stone, IAEA, INDC(NDS)-0833, 2021). A site's number counts its element's sites in the structure's order.", "Spin–orbit coupling is left out, which can move the gradients at and beside Pt. In our tests it moved some heavy elements' by next to nothing, and Bi's in Bi₂Se₃ by over half."], "caution": "Some of these results are doubtful; see the notes after them.", "structure": {"cell": {"a": 15.132, "b": 4.256, "c": 7.494, "beta": 98.67}, "sites": [["Ba", "4i", 0.0997, 0, 0.3785], ["Ba", "4i", 0.3921, 0, 0.1772], ["Pt", "2a", 0, 0, 0], ["N", "2d", 0, 0.5, 0.5]], "relaxed_in": "r²SCAN+rVV10", "starting_structure": "a calculated one from the Alexandria database"}, "values": {"sites": {"Ba1": {"Vzz_1e21_V_per_m2": 12.1, "asymmetry": 0.14, "isotope": "137Ba", "quadrupole_coupling_size_MHz": 68.9, "highest_NQR_line_MHz": 34.5}, "Ba2": {"Vzz_1e21_V_per_m2": -11.5, "asymmetry": 0.62, "isotope": "137Ba", "quadrupole_coupling_size_MHz": 65.8, "highest_NQR_line_MHz": 35.0}, "Pt": {"Vzz_1e21_V_per_m2": null}, "N": {"Vzz_1e21_V_per_m2": -1.44, "asymmetry": 0.23, "Vzz_axis": "towards a neighbouring Ba", "isotope": "14N", "quadrupole_coupling_size_MHz": 0.71, "highest_NQR_line_MHz": 0.572}}}, "ground_state": {"method": "r²SCAN+rVV10", "program": "dft", "energy_above_hull_meV_per_atom": 57, "magnetic_order": "none"}, "notes_on_the_results": {"notes": ["In 10²¹ V/m², Vzz comes out as +14.1 (asymmetry 0.14) at Pt. That isn't given as a value, since it's what is left of large parts that cancel, on which our codes have disagreed.", "By Löwdin's projections, N's p orbital along the axis of Vzz holds 1.41 electrons, and the two across it 1.37 each on average. These counts move charge from anions to cations, so they compare only between sites with like neighbours, and to about 0.03 electron. In our tests an imbalance of under 0.2 electron followed the gradient poorly.", "At Ba1 and Ba2, a coarser mesh of k-points may change the gradient by up to a quarter, or by 0.04 × 10²¹ V/m² where it is small."]}, "run_times": {"this_property": ["r²SCAN+rVV10 single point with electric field gradients, 2 runs (6 atoms): 28 s (768 k-points) and 32 s (1,920 k-points) on 16 vCPUs (Intel Xeon).", "r²SCAN+rVV10 single point (6 atoms, 432 k-points): 17 s on 16 vCPUs (Intel Xeon).", "Together these used 21 vCPU-minutes."]}}